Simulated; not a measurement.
{"material": "amorphous SiO₂/largely crystalline HfO₂ with an oxide layer of 75% Zr and 25% Ga", "family": "dipole layers between amorphous silica and largely crystalline hafnia", "design": {"dopant": "Ga", "codopant": "Zr", "share": 75}, "added_cations_1e14_per_cm2": {"Ga": 1.81, "Zr": 5.44}, "method": "Learned potentials made this structure. NEP89 quenched the two films, and PET-MAD relaxed them, and then, with every mass set to 25 u, melted the middle of the stack at 5000 K, held it at 3200 K for 4.5 ps, cooled it to 1400 K in 9 ps and then to 100 K, and relaxed it. r²SCAN at 500 eV (PAW, Γ point, dipole correction) then relaxed it for up to 12 steps, towards 0.12 eV/Å. Atoms tagged 0 stayed where the potentials put them, and those tagged 2 moved as one body. The undoped stacks' and crystalline oxides' values were calculated beforehand in the DFT code, with the same PAW files. A threshold shift is the vacuum step of a blank, which is the same stack with a layer of HfO₂, less this stack's.", "check_against_measurements": "This method missed its check: for six elements, differences between mean shifts were 0.32 V off, where 0.25 was allowed and predicting no change gives 0.44. That supports a large change's direction, and not its size. The other quantities are unchecked. No measured shift was compared for Ga. No measured shift was compared for Zr.", "limits": "There is no silicon channel, gate metal or fixed charge, and the layer was put at the interface by hand. The potentials have no explicit long-range electrostatics. PET-MAD's energies favour large dipoles more than r²SCAN's do, so it probably exaggerates differences between layers. The slab's free faces can set its gap. The melt's height is fixed by an assumed volume for each oxide, which the added thickness mostly repeats.", "note": "This is one small glass. Its step scatters from glass to glass by 0.6 to 1.2 V, depending on the layer, so only the mean of many is a prediction. A state's shares are as the DFT code divides it among the atoms, and another division would give other shares.", "zero_of_the_shifts": "The blank only adds HfO₂ to HfO₂, which should shift nothing, yet its vacuum step lies 0.26 ± 0.05 V from that of the stack with no layer, for an unknown cause. So the zero of these shifts is unsure by about that much, and those from the blank were mostly more negative than the measured ones. This layer's mean shift is negative from the blank and positive from the stack with no layer, so the calculation doesn't show which way it moves a threshold.", "threshold_shift_of_all_cells_V": {"mean": -0.152, "standard_error": 0.068, "cells": 128, "mean_from_the_stack_with_no_layer": 0.113}, "r2SCAN": {"vacuum_step_hafnia_less_silica_eV": -2.129, "slab_gap_eV": 3.514, "highest_filled_state_shares": {"O": 0.93, "Si": 0.07, "Hf": 0.0, "Zr": 0.0, "Ga": 0.0}, "lowest_empty_state_shares": {"O": 0.39, "Si": 0.0, "Hf": 0.61, "Zr": 0.0, "Ga": 0.0}, "threshold_shift_V": 0.604, "largest_force_left_eV_per_angstrom": 0.075, "dopants": {"Ga": {"effective_coordination_number": 4.12, "oxygen_bond_angstrom": 1.87, "share_of_its_oxygens_on_Si": 0.44, "share_of_its_oxygens_on_Hf": 0.44}, "Zr": {"effective_coordination_number": 5.18, "oxygen_bond_angstrom": 2.089, "share_of_its_oxygens_on_Si": 0.29, "share_of_its_oxygens_on_Hf": 0.54}}, "Si_O_Si_bridges": 42, "oxygens_on_one_Si": 11, "O_O_bonds": 0}, "structure_from_the_learned_potentials": {"cell_angstrom": [10.5, 10.5, 29.0], "elements": "O Si Si O O O Si O O O O Si O Si Si O Si Si O O O Si Si O O O O O O O O O Si O O O Si Si O O O Si O O O O Si O Si O Si O O O O Si O O Si Si O O Si Si O O Si O Si O O O Hf O O Hf O O Hf O O O Hf Hf Hf O O Hf O O Hf O O Hf O O O Hf O O O O O O Hf Hf O O O O O O O O O O O Hf Hf O O O O O O Hf Hf O O Hf O O Hf Hf Hf O O O O Hf O Hf Hf Hf Zr O O O Ga O O O O Zr Ga O O O O Zr O Zr O Zr Zr O O", "tags": "11011110011110101111101110110111100101000000001100000110011111001001000012212211222112212211122211111112211121121222122111212212221122222111122111111111111111111111111", "positions_angstrom": [[1.311, 2.408, 9.575], [1.518, 7.87, 9.286], [0.545, 3.571, 8.778], [2.569, 2.897, 11.799], [10.411, 4.51, 9.905], [7.831, 3.067, 12.129], [3.893, 2.947, 12.718], [4.433, 6.752, 5.191], [5.133, 9.379, 5.686], [8.743, 1.441, 10.217], [4.855, 5.502, 9.409], [9.933, 5.98, 10.333], [8.782, 0.689, 12.783], [8.955, 9.348, 6.827], [3.942, 0.376, 14.649], [5.259, 4.156, 5.246], [0.123, 5.817, 13.446], [9.248, 9.885, 13.651], [10.485, 9.17, 12.814], [4.754, 0.093, 10.512], [8.472, 6.316, 9.718], [8.358, 6.497, 8.081], [0.584, 9.629, 11.388], [5.227, 2.921, 11.804], [3.924, 4.333, 13.607], [4.256, 7.725, 7.628], [0.169, 7.04, 9.368], [9.247, 5.832, 14.305], [6.817, 6.023, 8.004], [3.783, 1.673, 13.72], [10.019, 10.372, 15.007], [5.414, 10.173, 14.485], [5.76, 10.442, 9.393], [9.848, 2.943, 7.803], [9.446, 10.3, 8.041], [4.404, 7.516, 13.438], [4.066, 5.213, 5.625], [1.301, 2.132, 11.195], [5.896, 3.523, 7.657], [5.955, 1.586, 5.731], [10.474, 4.151, 5.514], [6.244, 3.152, 6.111], [1.408, 8.662, 7.864], [2.59, 8.597, 5.623], [10.284, 9.016, 5.902], [8.441, 7.936, 7.401], [6.547, 3.837, 11.505], [10.402, 2.609, 11.867], [6.064, 0.06, 6.345], [7.864, 3.404, 5.924], [1.165, 8.214, 6.331], [2.559, 4.74, 5.177], [1.379, 4.453, 7.68], [7.277, 9.927, 9.502], [1.336, 0.546, 11.47], [1.242, 4.994, 6.128], [0.971, 6.608, 6.16], [2.636, 6.715, 9.324], [8.929, 1.95, 11.782], [8.822, 10.478, 9.533], [9.765, 9.569, 10.443], [6.862, 3.939, 9.915], [9.262, 3.897, 6.589], [3.867, 6.323, 8.418], [1.687, 8.695, 10.657], [5.434, 0.229, 7.845], [4.122, 8.143, 6.03], [10.187, 6.126, 11.898], [6.134, 4.733, 8.718], [9.126, 5.378, 7.231], [7.634, 10.082, 6.188], [3.843, 5.244, 7.224], [3.806, 2.148, 17.818], [5.598, 7.72, 22.006], [5.596, 10.443, 21.813], [0.344, 2.59, 18.296], [9.097, 7.72, 22.005], [7.349, 5.234, 23.768], [0.543, 7.784, 18.503], [7.416, 3.928, 19.699], [9.1, 10.443, 21.813], [0.346, 2.793, 23.818], [9.097, 3.941, 23.394], [9.078, 5.149, 19.62], [7.419, 2.746, 17.842], [3.846, 5.234, 23.768], [9.095, 2.469, 22.005], [3.698, 7.537, 17.764], [3.846, 8.042, 23.82], [7.347, 2.792, 23.823], [9.197, 10.468, 19.593], [0.217, 3.946, 19.839], [7.148, 4.444, 16.656], [9.098, 9.19, 23.396], [0.348, 8.042, 23.819], [0.348, 10.484, 23.77], [9.092, 1.477, 18.196], [1.994, 5.05, 19.75], [4.438, 8.267, 16.09], [9.143, 6.729, 18.217], [9.24, 3.976, 17.832], [6.772, 9.32, 16.683], [0.424, 5.498, 16.401], [0.346, 5.234, 23.768], [2.098, 3.94, 23.394], [7.061, 7.784, 18.105], [3.875, 5.936, 20.154], [3.848, 0.832, 20.019], [7.347, 10.483, 23.77], [5.204, 8.616, 18.837], [7.404, 1.059, 20.231], [9.099, 5.194, 21.81], [7.022, 1.927, 16.091], [2.098, 10.443, 21.813], [5.598, 5.194, 21.812], [5.598, 2.469, 22.007], [7.642, 9.216, 19.364], [5.598, 3.94, 23.395], [7.347, 6.605, 22.294], [2.062, 6.319, 18.26], [0.946, 2.725, 16.392], [0.26, 9.127, 20.052], [2.098, 2.468, 22.005], [0.35, 6.424, 20.167], [3.847, 2.793, 23.821], [3.847, 1.354, 22.296], [5.718, 5.099, 19.688], [7.348, 8.042, 23.822], [2.096, 5.194, 21.811], [2.098, 9.19, 23.395], [5.23, 3.642, 18.308], [7.222, 6.474, 20.009], [0.346, 6.604, 22.294], [5.598, 9.19, 23.396], [0.346, 1.354, 22.295], [2.097, 7.72, 22.003], [3.847, 10.484, 23.771], [10.19, 9.542, 17.724], [5.712, 1.14, 18.167], [1.972, 10.391, 19.756], [0.394, 1.232, 20.104], [7.346, 1.354, 22.296], [3.847, 6.605, 22.294], [5.801, 10.37, 19.703], [5.152, 4.867, 16.279], [2.517, 8.697, 18.964], [7.634, 7.161, 16.261], [3.685, 3.432, 16.266], [5.027, 5.794, 13.208], [7.971, 8.931, 13.946], [2.428, 3.315, 18.806], [1.684, 8.329, 16.568], [1.265, 6.916, 13.89], [1.791, 4.378, 15.554], [6.064, 0.437, 16.251], [5.925, 6.038, 14.834], [1.896, 0.86, 17.917], [5.429, 6.254, 17.896], [0.904, 4.423, 13.781], [8.912, 5.562, 16.237], [2.605, 9.925, 14.622], [6.346, 8.196, 14.915], [4.102, 0.817, 16.237], [0.96, 10.2, 16.29], [2.847, 7.761, 14.707], [6.317, 5.315, 12.077], [3.306, 6.012, 15.941]]}, "structure_after_r2SCAN": {"cell_angstrom": [10.5, 10.5, 29.0], "elements": "O Si Si O O O Si O O O O Si O Si Si O Si Si O O O Si Si O O O O O O O O O Si O O O Si Si O O O Si O O O O Si O Si O Si O O O O Si O O Si Si O O Si Si O O Si O Si O O O Hf O O Hf O O Hf O O O Hf Hf Hf O O Hf O O Hf O O Hf O O O Hf O O O O O O Hf Hf O O O O O O O O O O O Hf Hf O O O O O O Hf Hf O O Hf O O Hf Hf Hf O O O O Hf O Hf Hf Hf Zr O O O Ga O O O O Zr Ga O O O O Zr O Zr O Zr Zr O O", "tags": "11011110011110101111101110110111100101000000001100000110011111001001000012212211222112212211122211111112211121121222122111212212221122222111122111111111111111111111111", "positions_angstrom": [[1.37, 2.437, 9.554], [1.535, 7.876, 9.274], [0.545, 3.571, 8.778], [2.713, 2.967, 11.731], [10.415, 4.52, 9.906], [7.994, 3.219, 12.105], [3.998, 3.13, 12.688], [4.433, 6.752, 5.191], [5.133, 9.379, 5.686], [8.861, 1.535, 10.208], [4.856, 5.498, 9.412], [9.974, 6.01, 10.313], [8.911, 0.833, 12.785], [8.955, 9.348, 6.827], [4.163, 0.613, 14.659], [5.259, 4.156, 5.246], [0.339, 5.996, 13.393], [9.429, 10.059, 13.653], [10.625, 9.291, 12.819], [4.739, 0.011, 10.503], [8.498, 6.334, 9.725], [8.358, 6.497, 8.081], [0.673, 9.706, 11.357], [5.372, 3.037, 11.852], [3.969, 4.565, 13.5], [4.256, 7.725, 7.628], [0.181, 7.056, 9.32], [9.49, 6.125, 14.29], [6.817, 6.023, 8.004], [3.911, 1.921, 13.77], [10.223, 10.565, 14.988], [5.633, 10.421, 14.459], [5.762, 10.442, 9.394], [9.848, 2.943, 7.803], [9.446, 10.3, 8.041], [4.634, 7.734, 13.476], [4.066, 5.213, 5.625], [1.43, 2.186, 11.17], [5.896, 3.523, 7.657], [5.955, 1.586, 5.731], [10.474, 4.151, 5.514], [6.244, 3.152, 6.111], [1.408, 8.662, 7.864], [2.59, 8.597, 5.623], [10.284, 9.016, 5.902], [8.441, 7.936, 7.401], [6.677, 3.951, 11.5], [10.557, 2.678, 11.876], [6.064, 0.06, 6.345], [7.864, 3.404, 5.924], [1.165, 8.214, 6.331], [2.559, 4.74, 5.177], [1.379, 4.453, 7.68], [7.311, 10.052, 9.539], [1.474, 0.599, 11.433], [1.242, 4.994, 6.128], [0.971, 6.608, 6.16], [2.644, 6.713, 9.335], [9.065, 2.072, 11.758], [8.868, 10.557, 9.538], [9.822, 9.663, 10.462], [6.917, 3.977, 9.9], [9.262, 3.897, 6.589], [3.867, 6.323, 8.418], [1.718, 8.714, 10.633], [5.434, 0.229, 7.845], [4.122, 8.143, 6.03], [10.349, 6.232, 11.852], [6.134, 4.733, 8.718], [9.126, 5.378, 7.231], [7.634, 10.082, 6.188], [3.843, 5.244, 7.224], [4.097, 2.436, 17.789], [5.915, 8.024, 21.985], [5.913, 10.747, 21.791], [0.67, 2.903, 18.269], [9.414, 8.023, 21.983], [7.666, 5.537, 23.746], [0.835, 8.087, 18.481], [7.735, 4.236, 19.665], [9.417, 10.747, 21.792], [0.664, 3.097, 23.796], [9.414, 4.244, 23.373], [9.391, 5.446, 19.584], [7.737, 3.006, 17.826], [4.163, 5.538, 23.746], [9.412, 2.773, 21.983], [3.999, 7.824, 17.805], [4.163, 8.346, 23.798], [7.664, 3.096, 23.802], [9.508, 10.771, 19.563], [0.532, 4.26, 19.818], [7.44, 4.699, 16.663], [9.416, 9.494, 23.375], [0.665, 8.346, 23.798], [0.665, 10.788, 23.749], [9.426, 1.772, 18.17], [2.305, 5.353, 19.726], [4.67, 8.506, 16.096], [9.457, 7.019, 18.166], [9.556, 4.262, 17.814], [7.011, 9.569, 16.64], [0.719, 5.713, 16.334], [0.663, 5.538, 23.746], [2.415, 4.244, 23.373], [7.354, 8.086, 18.074], [4.183, 6.261, 20.137], [4.158, 1.137, 20.009], [7.664, 10.786, 23.748], [5.51, 8.906, 18.84], [7.714, 1.376, 20.198], [9.416, 5.497, 21.789], [7.331, 2.176, 16.087], [2.415, 10.746, 21.791], [5.915, 5.498, 21.79], [5.915, 2.773, 21.986], [7.948, 9.538, 19.314], [5.915, 4.244, 23.373], [7.664, 6.909, 22.273], [2.355, 6.607, 18.233], [1.304, 2.987, 16.372], [0.574, 9.441, 20.035], [2.415, 2.772, 21.984], [0.664, 6.732, 20.147], [4.164, 3.097, 23.799], [4.164, 1.657, 22.274], [6.031, 5.39, 19.674], [7.665, 8.345, 23.8], [2.413, 5.497, 21.79], [2.415, 9.493, 23.374], [5.512, 3.915, 18.335], [7.539, 6.772, 19.99], [0.663, 6.908, 22.272], [5.915, 9.494, 23.375], [0.663, 1.658, 22.273], [2.414, 8.024, 21.982], [4.164, 10.788, 23.75], [10.443, 9.826, 17.72], [6.008, 1.415, 18.14], [2.283, 10.699, 19.734], [0.707, 1.544, 20.09], [7.663, 1.658, 22.275], [4.164, 6.909, 22.272], [6.114, 10.672, 19.68], [5.453, 5.148, 16.301], [2.814, 9.002, 18.941], [7.834, 7.375, 16.245], [4.031, 3.7, 16.233], [5.178, 5.977, 13.18], [8.158, 9.105, 13.957], [2.733, 3.616, 18.785], [1.891, 8.598, 16.551], [1.543, 7.058, 13.815], [2.086, 4.63, 15.447], [6.338, 0.699, 16.205], [6.154, 6.2, 14.768], [2.172, 1.133, 17.897], [5.722, 6.537, 17.904], [1.058, 4.58, 13.747], [9.196, 5.824, 16.212], [2.834, 10.153, 14.657], [6.535, 8.402, 14.886], [4.378, 1.069, 16.236], [1.19, 10.478, 16.26], [3.055, 7.97, 14.72], [6.45, 5.436, 12.053], [3.556, 6.244, 15.897]]}, "run_times": ["melt and quench of 2 cells with the learned potential PET-MAD, 64 runs (167 atoms): 3,161 to 8,061 s each on 4 vCPUs (AMD EPYC).", "r²SCAN relaxation, 128 runs (167 atoms): 102 to 1,540 s each on 16 vCPUs (AMD EPYC, Intel Xeon).", "HSE06 single point, 4 runs (167 atoms): 429 to 644 s each on 16 vCPUs (AMD EPYC)."]}